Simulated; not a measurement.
{"formula": "CsBa2SnS4Cl", "space_group": "P2_1/c", "property": "relaxed structure and ground state", "method": {"name": "revPBE+D3", "program": "dft", "in_general": "The crystal is relaxed with density functional theory in a plane-wave PAW code, using revPBE+D3, with spin. That is revPBE, a GGA functional, with the D3(BJ) correction for dispersion forces. DFT starts from a learned potential's guess (PET-MAD or PET-OMat) where that lies near the starting structure, and from the starting structure too where the guess goes far. A few collinear magnetic orders are tried wherever a moment survives, and the relaxation keeps the starting symmetry unless such an order lowers it. All this is at 0 K, for perfectly ordered crystals, without zero-point energy, spin–orbit coupling or a Hubbard U."}, "values": {"volume_Å3_per_atom": 30.76, "density_g_per_cm3": 4.14, "formation_energy_eV_per_atom": -1.674, "band_gap_eV": 2.65, "least_direct_gap_eV": 2.65, "magnetic_order": "none"}, "structure": {"cell": {"a": 10.015, "b": 8.849, "c": 12.495, "beta": 91.08}, "sites": [["Cs", "4e", 0.0222, 0.0847, 0.326], ["Ba", "4e", 0.2476, 0.6046, 0.4763], ["Ba", "4e", 0.4803, 0.0944, 0.3203], ["Sn", "4e", 0.2597, 0.1889, 0.5979], ["S", "4e", 0.0614, 0.1726, 0.0549], ["S", "4e", 0.2839, 0.1286, 0.7858], ["S", "4e", 0.2871, 0.5389, 0.997], ["S", "4e", 0.4467, 0.1534, 0.0606], ["Cl", "4e", 0.284, 0.6724, 0.7255]], "relaxed_in": "revPBE+D3", "starting_structure": "a measured one from the Crystallography Open Database", "before_relaxation": {"space_group": "P2_1/c", "cell": {"a": 9.946, "b": 8.793, "c": 12.532, "beta": 90.75}, "sites": [["Cs", "4e", 0.0214, 0.0842, 0.3283], ["Ba", "4e", 0.2477, 0.602, 0.4766], ["Ba", "4e", 0.4796, 0.0921, 0.3224], ["Sn", "4e", 0.2576, 0.1886, 0.5996], ["S", "4e", 0.0596, 0.1749, 0.0592], ["S", "4e", 0.2813, 0.1278, 0.7847], ["S", "4e", 0.2826, 0.5386, 0.9997], ["S", "4e", 0.4465, 0.1598, 0.0626], ["Cl", "4e", 0.2836, 0.6718, 0.726]]}}, "measured": ["Measured at 153 K: a = 9.946 Å, b = 8.793 Å, c = 12.532 Å and β = 90.75° (Li et al., Journal of Solid State Chemistry, 2015; COD 1561913). The relaxed volume is 1.0% larger. In the measured cell, the relaxed fractional coordinates put every atom within 0.07 Å of its measured place."], "notes_on_the_results": {"notes": ["Relaxed CsBa₂SnS₄Cl: space group P2_1/c, 36 atoms in the primitive cell, 30.76 Å³ per atom, 4.14 g/cm³", "Neighbours: Cs has 7 S at 3.50 to 4.03 Å, 2 Cl at 3.71 and 3.79 Å and 1 Sn at 3.85 Å. Ba1 has 6 S at 3.14 to 3.24 Å and 2 Cl at 3.19 and 3.73 Å. Ba2 has 6 S at 3.17 to 3.76 Å, 2 Cl at 3.19 and 3.28 Å and 1 Sn at 3.74 Å [1 more S at 4.24 Å]. Sn has 4 S (2 at 2.39, 1 at 2.40 and 1 at 2.41 Å) [SnS₄ tetrahedron, angles 105 to 115°]. S1 has 1 Sn at 2.39 Å, 2 Ba at 3.17 and 3.24 Å and 3 Cs (1 at 3.50, 1 at 3.59 and 1 at 4.03 Å). S2 and S3 have 1 Sn at 2.40 to 2.41 Å, 3 Ba at 3.17 to 3.37 Å and 2 Cs at 3.55 to 3.86 Å. S4 has 1 Sn at 2.39 Å and 4 Ba (3 at 3.14 to 3.30 and 1 at 3.76 Å). Cl has 4 Ba (2 at 3.19, 1 at 3.28 and 1 at 3.73 Å) and 2 Cs at 3.71 and 3.79 Å.", "Formation energy: −1.674 eV per atom, from bcc Cs (space group Im-3m), bcc Ba (space group Im-3m), white Sn (space group I4_1/amd; revPBE+D3 puts this form 96 meV per atom lower than grey Sn), orthorhombic S₈ (space group Fddd) and Cl₂ molecules.", "Magnetism: no moments survive from a start with parallel spins.", "Band gap (revPBE+D3): 2.65 eV, direct, at Γ."]}, "run_times": {"this_calculation": ["The learned potential PET-MAD, first guess at the structure, which DFT may not use (36 atoms): 11 s on 4 vCPUs (Intel Xeon).", "revPBE+D3 single point, 2 runs (36 atoms): 35 s (36 k-points) and 55 s (12 k-points, spin-polarised) on 16 vCPUs (Intel Xeon).", "revPBE+D3 relaxation (36 atoms, 12 k-points, 6 steps): 28 s on 16 vCPUs (Intel Xeon).", "revPBE+D3 single point with band energies, 3 runs (36 atoms, 12 k-points): from 22 s (bands at 10 k-points) to 82 s (bands at 34 k-points) on 16 vCPUs (Intel Xeon), summing to 2.2 min.", "s-dftd3, D3 dispersion energies at several volumes (36 atoms): 1 s on 4 vCPUs (Intel Xeon).", "Together these used 67 vCPU-minutes."]}}